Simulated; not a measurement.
{"formula": "Sr2Pt4Si2As", "space_group": "I-4m2", "property": "plasma frequency and Fermi velocity", "method": {"name": "r²SCAN", "program": "The DFT code and BoltzTraP2 26.3.1", "known_error": "In our tests on 28 metals, its plasma frequencies missed the measured ones by 13% in the median and were mostly too high, most of all in the magnets Fe and FeSn, at 1.7 and 2.6 times the measured."}, "notes": ["BoltzTraP2 interpolated the bands from 741 irreducible k-points. The sums over the Fermi surface are at 300 K, without spin–orbit coupling. The plasma frequency is Drude's, unscreened. All electrons are taken to have one mean free path λ, which isn't calculated. Correlations that make electrons heavier are left out."], "values": {"plasma_frequency_eV": 2.86, "rms_fermi_velocity_1e5_m_per_s": 4.5, "resistivity_times_mean_free_path_1e-16_ohm_m2": 29.6, "lowest_plasma_frequency_eV": 1.92, "highest_plasma_frequency_eV": 3.23, "resistivity_times_mean_free_path_along_best_axis_1e-16_ohm_m2": 23.0, "resistivity_times_mean_free_path_along_worst_axis_1e-16_ohm_m2": 70.1}, "structure": {"cell": {"a": 4.224, "c": 20.053}, "sites": [["Sr", "4e", 0, 0, 0.1314], ["Pt", "4e", 0, 0, 0.3143], ["Pt", "4f", 0, 0.5, 0.5031], ["Si", "4e", 0, 0, 0.4298], ["As", "2c", 0, 0.5, 0.25]], "relaxed_in": "r²SCAN", "starting_structure": "a calculated one, made by putting other elements into a structure from the Materials Project or the Crystallography Open Database and relaxing it with the learned potential PET-OMat"}, "ground_state": {"method": "r²SCAN", "program": "dft", "energy_above_hull_meV_per_atom": 60, "magnetic_order": "none"}, "notes_on_the_results": {"notes": ["The plasma frequency is 3.23 eV in the ab plane and 1.92 along c, with a root mean square of 2.86. On their own k-mesh, these sums have 0.31 states per eV and atom at the Fermi level.", "The resistivity times λ is 23.0 × 10⁻¹⁶ Ω m² in the ab plane and 70.1 along c, with a harmonic mean of 29.6."]}, "run_times": {"this_property": ["r²SCAN single point with band energies (9 atoms, 243 k-points, bands at 60 k-points): 28 s on 4 vCPUs (AMD EPYC).", "r²SCAN single point with band energies, 6 runs (9 atoms, 243 k-points): from 12 s (bands at 302 k-points) to 26 s (bands at 320 k-points) on 16 vCPUs (AMD EPYC), summing to 2.1 min.", "BoltzTraP2, band interpolation and Boltzmann transport, 4 runs (9 atoms, 6 bands): from 3 s (119 irreducible k-points) to 9 s (741 irreducible k-points) on 4 vCPUs (AMD EPYC), summing to 26 s.", "Together these used 37 vCPU-minutes."]}}